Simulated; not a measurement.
{"property": "migration barrier, by several methods", "host": "Al2O3", "host_structure": "θ-phase", "defect": "interstitial Fe", "charge": 1, "unpaired_electrons": 3, "definition": "The highest point of the lowest path that was found on which the guest can travel without end in at least one direction, counted from the defect's lowest form (a form is a relaxed local minimum), at a fixed charge and spin. As for diffusion in equilibrium, the path needn't pass through that form, though a guest that starts there has to get out of it first. The guest may take a host atom's site while that atom stays beside it (within 3.3 Å for the lowest form, unless the path has a lower one, and about 4.7 Å on the way, or 0.3 Å more in the larger cell). It leaves out the energy to form the defect, and any trapping at others. That path is r²SCAN's, for travel along [0 1 0]. A rough first look in r²SCAN tried the charges +3, +2, +1 and 0. This one was taken as the lowest of those over part of the gap. It needn't be the stable one at a given Fermi level.", "in_every_method": "The structures are r²SCAN's, in fixed supercells on the host's r²SCAN lattice, and the other methods' values are at those. A method shares the doubts of those that it builds on. There is no zero-point, thermal or spin–orbit term, and the two functionals have no added dispersion term. The number of unpaired electrons is held. A charged cell has a uniform background, and no correction, which would nearly cancel in a barrier.", "check_against_measurements": "The only measured barriers of interstitials in oxides were of H, Li and He in TiO₂, SnO₂ and In₂O₃. The methods agreed far better with each other than with those. The search can miss a lower form or path, which no later method would mend, and a measured barrier can include trapping or be along a harder direction.", "methods": [{"method": "r²SCAN", "program": "dft", "how": "Plane-wave PAW DFT, on the host's r²SCAN lattice, with the supercell fixed and all atoms free. Forms were relaxed from many starts and joined by climbing-image elastic bands, in r²SCAN at 420 eV, in 100 sites with one mean-value k-point. The search then went on from its low forms and hops in 240 sites with the Γ point. In all it took 147 relaxations and 109 bands in r²SCAN. r²SCAN's barrier is from single points on the deciding structures, at 520 eV with one mean-value k-point. Those runs were made earlier, and aren't among the times below.", "known_error": "It missed 5 measured barriers in oxides by 0.42 eV on average (at worst 1.16 too low).", "barrier_eV": 0.24}, {"method": "HSE06", "program": "dft", "how": "r²SCAN's value, plus the change from r²SCAN to HSE06 in self-consistent single points, in 100 sites at 520 eV with one mean-value k-point.", "known_error": "It missed 5 measured barriers in oxides by 0.44 eV on average (at worst 1.17 too low).", "barrier_eV": 0.24}, {"method": "RPA+ on r²SCAN's orbitals", "program": "dft", "how": "r²SCAN's value, plus the change from r²SCAN to exact exchange with random-phase correlation and a local short-range correction, evaluated once on r²SCAN's orbitals. That is for the whole cell of 100 sites at 500 eV, without the cores' correlation, at the one k-point (½, ½, 0).", "known_error": "It missed 5 measured barriers in oxides by 0.47 eV on average (at worst 1.16 too low). Another k-point moved its change by up to 0.24 eV in a test with a small gap, and by 0.03 or less in four others.", "barrier_eV": 0.23, "each_run_with_its_scf": ["15.9 minutes on 32 vCPUs, with 23 GiB", "16.1 minutes on 32 vCPUs, with 23 GiB"]}, {"method": "RPA+ on HSE06's orbitals", "program": "dft", "how": "HSE06's value, plus the change from HSE06 to exact exchange with random-phase correlation and a local short-range correction, evaluated once on HSE06's orbitals. That is for the whole cell of 100 sites at 500 eV, without the cores' correlation, at the one k-point (½, ½, 0).", "known_error": "It missed 5 measured barriers in oxides by 0.47 eV on average (at worst 1.16 too low). Other k-points moved its change by up to 0.05 eV in five hops in Si and Ge.", "barrier_eV": 0.24, "each_run_with_its_scf": ["20.2 minutes on 32 vCPUs, with 36 GiB", "27.9 minutes on 32 vCPUs, with 36 GiB"]}, {"method": "CCSD(T) embedded in RPA+", "program": "dft", "how": "The value in RPA+ on HSE06's orbitals, plus the change when coupled cluster with singles, doubles and perturbative triples replaces it for 39 electrons on and around 1 Fe, 3 O and 2 Al, in the same cell and at the same k-point. It keeps about 8 to 11 virtual natural orbitals for each occupied one, with an MP2 correction for more. The rest of the crystal stays in RPA+.", "known_error": "It missed 5 measured barriers in oxides by 0.46 eV on average (at worst 1.13 too low). A larger region or more virtual orbitals moved it by up to 0.03 eV in five simple closed-shell hops.", "barrier_eV": 0.26, "each_run_with_its_scf_and_rpa": ["42.9 minutes on 32 vCPUs, with 39 GiB", "42.4 minutes on 32 vCPUs, with 39 GiB"]}], "warnings_in_those_runs": {"correlation_precision": "With these settings, the correlated method runs partly below double precision."}, "structures": {"about": "r²SCAN's places in the smaller cell, in Å, of the atoms near the change, at the minimum and then at the saddle, where like atoms are paired by nearness. The saddle needn't lie beside the minimum, so the arrows needn't show a single hop, and an atom's periodic image may be nearer to the guest than the place that is shown. A star marks CCSD(T)'s region.", "unit_cell_ang": [[11.807, 0.0, 0.0], [0.0, 2.909, 0.0], [-1.365, 0.0, 5.451]], "supercell_ang": [[4.539, -7.273, 5.451], [-4.539, -7.273, -5.451], [2.729, 0.0, -10.903]], "atoms": ["Fe* 0.00 0.00 0.00 → -0.13 0.72 0.03", "O* -1.70 -0.01 0.65 → -1.67 -0.06 0.63", "O* 1.23 1.43 -0.57 → 1.41 1.50 -0.58", "O* 1.23 -1.44 -0.56 → 1.11 -1.36 -0.57", "Al* -1.93 -0.01 -1.22 → -1.91 -0.04 -1.22", "Al* 1.58 1.46 1.21 → 1.66 1.48 1.28", "O -0.44 -0.01 -2.33 → -0.45 0.02 -2.33", "Al 1.57 -1.47 1.21 → 1.50 -1.42 1.16", "Al 1.59 -0.01 -1.89 → 1.56 -0.02 -1.84", "O 0.18 1.43 2.37 → 0.20 1.43 2.39", "O -1.36 2.87 0.62 → -1.36 2.81 0.62", "Al -1.75 1.49 1.83 → -1.81 1.46 1.89", "O 0.17 -1.44 2.37 → 0.16 -1.43 2.36", "O 2.51 -0.01 1.48 → 2.51 -0.02 1.49", "Al -1.74 2.91 -1.09 → -1.75 2.86 -1.10", "Al -1.75 -1.50 1.83 → -1.72 -1.52 1.80", "O -2.74 1.50 -1.42 → -2.76 1.46 -1.43", "O -0.42 2.86 -2.30 → -0.41 2.88 -2.30", "O -1.36 -2.88 0.62 → -1.35 -2.91 0.62", "Al 1.42 2.93 -1.71 → 1.47 2.96 -1.74"]}, "run_times": ["r²SCAN single point, in the DFT code, 2 runs (101 atoms): 14 s each on 16 vCPUs (AMD EPYC).", "HSE06 single point, in the DFT code, 2 runs (101 atoms): 89 to 98 s each on 16 vCPUs (AMD EPYC).", "RPA+ single point on r²SCAN's orbitals, in the DFT code, 2 runs (101 atoms): 958 to 971 s each on 32 vCPUs (AMD EPYC).", "RPA+ single point on HSE06's orbitals, in the DFT code, 2 runs (101 atoms): 1,216 to 1,679 s each on 32 vCPUs (AMD EPYC).", "CCSD(T) within RPA+ single point on HSE06's orbitals, in the DFT code, 2 runs (101 atoms): 2,545 to 2,574 s each on 32 vCPUs (AMD EPYC)."]}